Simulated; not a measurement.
{"formula": "Eu2GeOsO8", "space_group": "C2", "property": "lattice thermal conductivity", "of": {"temperature_K": 300}, "method": {"name": "the phonons' Boltzmann equation with three-phonon, four-phonon and isotope scattering but none by electrons or spins, and wave-like tunnelling between branches, on forces from r²SCAN", "program": "The DFT code, phono3py 4.13 and FourPhonon 1.3, with our own scripts for the force constants", "known_error": "In our test on six metals, against the lattice's part in published calculations that have the electrons' scattering, three came within 15% and three were about 2 to 4 times too high, and four carbides and nitrides that we checked for their high values were 4 to 9 times too high."}, "notes": ["The crystal is taken as perfectly ordered, and any mixing of its elements on one kind of site, as in a solid solution, would usually lower the conductivity, and greatly if their masses differ widely.", "The conductivity is a mean over directions, for the perfect lattice as it is at 0 K, whether or not that survives to this temperature.", "The force constants were fitted to the forces in 68 randomly displaced supercells, without the long-range forces of Born charges, which need a gap.", "The forces are those of the ferromagnetic state that was calculated, at 0 K. Heat that the spins carry is left out, and so is their scattering of phonons. That scattering would lower the lattice's part, above all where the spins are disordered.", "In r²SCAN the crystal has no gap, or one of under 0.1 eV. Heat that electrons carry, which is most of a good metal's, is left out, and so is their scattering of phonons. In our test, InAs, InSb and black phosphorus, whose calculated gaps are under 0.1 eV, came within 13% of their measured conductivities. Cu, TiC and θ-TaN came within 15% of the lattice's part in published calculations that have that scattering, but W was 4 times as high. Al was about 2 to 3.5 times as high as published even without it. TiN, HfN, TaC and NbC, which were checked for their high values, were 4 to 9 times as high as published lattice parts.", "The strongest bonds set the cubic forces' share, which says little of a loosely held atom.", "The carriers' medians are weighted by the heat that each mode carries, and that of the free path needn't be the product of the other two. These medians follow whichever modes still carry the heat, so more scattering can raise them.", "Branches are counted from the lowest at each wavevector.", "The phonons' mesh has 770 wavevectors, and a listed mode's share of the heat is that of all its equivalent wavevectors together. The modes nearest Γ also stand for the longer waves that the mesh misses, so their shares, and those of the lowest frequencies, depend on the mesh.", "Tunnelling between branches is in the conductivity, and is left out of the shares of the heat and of the medians.", "An element's sites are numbered in the order in which the structure lists them.", "The heat capacity and the diffusivity too are the vibrations' alone.", "The supercells' electrons are smeared by 0.2 eV, which weakens any anomaly that comes from the Fermi surface.", "Wavevectors q are in the reciprocal axes of the conventional cell. After ≡ comes the shortest equivalent one.", "The values leave out spin–orbit coupling.", "The remaining notes are on the crystal's structure and ground state.", "r²SCAN can make the volume of a compound of divalent Eu 5% too small. It also binds trivalent Eu too weakly, by about 0.6 eV for each Eu atom beyond its usual error, in our test against measurement.", "r²SCAN can give a metal moments that are too large, or that the real one lacks, and can choose the wrong order."], "caution": "Some of these results are doubtful; see the notes after them.", "structure": {"cell": {"a": 7.064, "b": 11.393, "c": 4.95, "beta": 130.15}, "sites": [["Eu", "2a", 0, 0, 0], ["Eu", "2b", 0, 0.2722, 0.5], ["Ge", "2a", 0, 0.5166, 0], ["Os", "2b", 0, 0.7221, 0.5], ["O", "4c", 0.1308, 0.8308, 0.3953], ["O", "4c", 0.1576, 0.4302, 0.9105], ["O", "4c", 0.1985, 0.6023, 0.3983], ["O", "4c", 0.2304, 0.1781, 0.064]], "relaxed_in": "r²SCAN", "starting_structure": "a guess, made by putting other elements into another crystal's structure, and relaxing or resizing it with learned potentials"}, "values": {"conductivity_W_per_m_K": 3.8, "conductivity_by_axis_W_per_m_K": {"a": 4.3, "b": 3.0, "c": 4.4}, "principal_conductivities_W_per_m_K": [3.0, 3.7, 4.5], "isotopically_pure_conductivity_W_per_m_K": 3.8, "conductivity_in_100_nm_grains_W_per_m_K": 2.7, "conductivity_by_axis_within_one_100_nm_grain_W_per_m_K": {"a": 3.2, "b": 2.2, "c": 3.2}, "frequency_below_which_heat_is_carried_in_100_nm_grains_cm-1": {"50%": 65, "90%": 146}, "percent_of_heat_by_the_lowest_three_branches_in_100_nm_grains": 73, "lattice_thermal_diffusivity_mm2_per_s": 1.5, "isochoric_heat_capacity_MJ_per_m3_K": 2.52, "heat_carriers": {"median_free_path_nm": 26, "median_speed_km_per_s": 2.5, "median_lifetime_ps": 9.3, "percent_of_heat_capacity_that_carries_half_the_heat": 0.9}, "frequency_below_which_heat_is_carried_cm-1": {"50%": 53, "90%": 127}, "percent_of_heat_by_frequency_cm-1": {"0 to 25": 9, "25 to 50": 35, "50 to 75": 28, "75 to 100": 10, "100 to 125": 6, "125 to 150": 4, "150 to 175": 1, "175 to 200": 1, "200 to 225": 1, "over 225": 5}, "percent_of_heat_by_branch": {"1": 24, "2": 29, "3": 27, "4": 3, "5": 2, "6": 3, "7 to 36": 11}, "modes_that_carry_the_most_heat": [{"branch": 3, "at": "q = (1/7, 0, −1/11)", "equivalent_wavevectors": 2, "frequency_cm-1": 38, "speed_km_per_s": 5.2, "lifetime_ps": 34, "percent_of_heat": 3.4}, {"branch": 3, "at": "q = (0, 1/5, 0)", "equivalent_wavevectors": 2, "frequency_cm-1": 27, "speed_km_per_s": 4.6, "lifetime_ps": 51, "percent_of_heat": 3.2}, {"branch": 3, "at": "q = (0, 0, 1/11)", "equivalent_wavevectors": 2, "frequency_cm-1": 43, "speed_km_per_s": 5.1, "lifetime_ps": 24, "percent_of_heat": 2.5}, {"branch": 3, "at": "q = (1/7, 0, 0)", "equivalent_wavevectors": 2, "frequency_cm-1": 44, "speed_km_per_s": 4.9, "lifetime_ps": 23, "percent_of_heat": 2.2}, {"branch": 3, "at": "q = (0, 1/5, 1/11)", "equivalent_wavevectors": 4, "frequency_cm-1": 52, "speed_km_per_s": 4.9, "lifetime_ps": 12, "percent_of_heat": 1.9}, {"branch": 1, "at": "q = (0, 0, 1/11)", "equivalent_wavevectors": 2, "frequency_cm-1": 19, "speed_km_per_s": 2.5, "lifetime_ps": 69, "percent_of_heat": 1.8}, {"branch": 2, "at": "q = (0, 1/5, 1/11)", "equivalent_wavevectors": 4, "frequency_cm-1": 26, "speed_km_per_s": 2.6, "lifetime_ps": 38, "percent_of_heat": 1.7}, {"branch": 3, "at": "q = (1/7, 1/5, −1/11)", "equivalent_wavevectors": 4, "frequency_cm-1": 46, "speed_km_per_s": 4.7, "lifetime_ps": 12, "percent_of_heat": 1.6}], "heat_capacity_weighted_anharmonic_linewidth_percent_of_frequency": 1.9, "cubic_forces_at_classical_thermal_displacements_percent_of_harmonic": 16, "four_phonon_percent_of_heat_carrying_phonons_scattering": 4, "tunnelling_percent_of_conductivity": 6}, "ground_state": {"method": "r²SCAN", "program": "dft", "energy_above_hull_meV_per_atom": 0, "magnetic_order": "ferromagnetic", "kind_of_order_is_decided_in_this_method": false}, "notes_on_the_results": {"notes": ["The direction of the lowest principal value lies along b.", "The conductivity would be 4% higher without four-phonon scattering, and unchanged in the relaxation-time approximation.", "Our own correction for the longest sound waves, which phono3py's mesh samples poorly, gives 13% of the conductivity.", "The grains' walls are taken to scatter every phonon. The conductivity in grains includes 0.22 W/(m K) of tunnelling, which was calculated again with the walls' scattering added to the modes' widths. The values by axis within one grain include tunnelling.", "Tunnelling isn't calculated again for the mean values without four-phonon scattering and with one isotope of each element, but is held at 0.22 W/(m K).", "By the fitted force constants, the lowest optical mode at Γ is 98 cm⁻¹, moving the atoms mostly along c, with 86% of its kinetic energy on Eu (55% on Eu1 and 31% on Eu2); and the lowest mode of the waves that double the cell, at the zone-boundary point q = (1, 0, 0) ≡ (0, 1, 0), is 48 cm⁻¹, moving the atoms mostly along a, with 66% of its kinetic energy on Eu (39% on Eu2 and 26% on Eu1), 14% on O, 10% on Ge and 10% on Os. A mode can be low because its atoms are heavy, so these shares needn't show which atom is held most loosely.", "In its harmonic spectrum, by frozen waves, a mode at Γ or on the zone's boundary is too soft, beside the calculation's noise, to be sure of its frequency or that it's real.", "The remaining notes are on the crystal's structure and ground state.", "Its Eu has a moment of about 6 μB, which marks it as trivalent, or nearly so. The real trivalent ion has no moment in its ground state, since its orbital moment, which is left out here, cancels its spin. r²SCAN also puts its one empty majority-spin 4f level at or just above the Fermi level, which closes any real gap or makes it far too narrow.", "The magnetic order is undecided, since an order that lay near or below parallel spins in rougher runs has no final run on this structure.", "A distortion to a lower symmetry strains the crystal by up to 0.2% and shifts atoms by up to 0.01 Å, which is averaged out in the structure that is given.", "r²SCAN puts europium's filled 4f states too high, which often closes a gap, and then makes its magnetic order unreliable. In that functional the crystal's electrons nearly fill whole bands, so the real one may well be a semiconductor.", "The ground state leaves out spin–orbit coupling, which is strong on Os, and can change or remove the moments, and with them the order and any gap.", "A further run with spin–orbit coupling ended with markedly other moments than the ground state's, which may or may not be the coupling's doing."]}, "run_times": {"this_property": ["Drawing of randomly displaced supercells: 2 s on 4 vCPUs (AMD EPYC).", "r²SCAN single point, 74 runs (spin-polarised): from 2.3 min (72 atoms, 32 k-points) to 38 min (120 atoms, 24 k-points) on 16 vCPUs (Intel Xeon), summing to 11 h.", "phono3py and FourPhonon, phonon Boltzmann transport with three-phonon scattering and randomly sampled four-phonon processes, after a fit of force constants to given forces (12 atoms, 770 three-phonon q-points): 7.3 min on 16 vCPUs (AMD EPYC).", "Together these used 184 vCPU-hours."]}}